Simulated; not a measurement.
{"formula": "Sc4RuPd", "space_group": "P4/mmm", "property": "magnetic ground state among collinear orders", "method": {"name": "r²SCAN", "program": "dft", "known_error": "On metals with no moment on V to Ni or in an f shell in our tests, it told rightly whether a magnet has a net moment or is an antiferromagnet in 4 of 7, gave moments to 7 of 18 that have no magnetic order, and made weak magnets' moments several times too large. Its competing phases and elements may have used any of our builds. Put on one zero, their energies agreed within 0.13 meV per atom in nine of ten, but about one magnetic run in fifty ended in another state."}, "notes": ["The moments are spins alone, and a site's is that within a sphere whose radius is about 0.4 of its atom's shortest bond.", "A label such as Sc1 counts that element's sites, in the structure's order.", "r²SCAN can give a metal moments that are too large, or that the real one lacks, and can choose the wrong order."], "caution": "Some of these results are doubtful; see the notes after them.", "structure": {"cell": {"a": 3.298, "c": 10.89}, "sites": [["Sc", "2g", 0, 0, 0.3522], ["Sc", "2h", 0.5, 0.5, 0.1375], ["Ru", "1a", 0, 0, 0], ["Pd", "1d", 0.5, 0.5, 0.5]], "relaxed_in": "r²SCAN", "starting_structure": "a calculated one from the Alexandria database"}, "values": {"magnetic_order": "antiferromagnetic", "kind_of_order_is_decided_in_this_method": false, "net_moment_μB_per_formula_unit": 0.0, "site_moments_μB": {"Sc1": [0.33, -0.33], "Sc2": [0.18, -0.18], "Pd": [0.04, -0.04]}, "list_of_orders": [{"order": "the ground state's order (spins opposed in all of the Sc2–Sc2 pairs at 3.00 Å, none of the Sc1–Sc1 pairs at 3.24 Å and none at 3.29 Å)", "energy_meV_per_magnetic_atom": -0.4}, {"order": "parallel spins (0.3 μB on only half of the Sc)", "energy_meV_per_magnetic_atom": 0}, {"order": "spins opposed in all of the Sc2–Sc2 pairs at 3.00 Å, all of the Sc1–Sc1 pairs at 3.24 Å and none at 3.29 Å", "energy_meV_per_magnetic_atom": 3.5}]}, "ground_state": {"method": "r²SCAN", "program": "dft", "energy_above_hull_meV_per_atom": 72}, "notes_on_the_results": {"notes": ["By their coarse meshes of k-points, the list's energies can be several meV off.", "The magnetic order is undecided, since the lowest states are too close to rank with confidence. One of them has a net moment of 1.6 μB per formula unit, and the values are for another. Spins are opposed in all of the Sc2–Sc2 pairs at 2.99 Å and in none of the Sc1–Sc1 pairs at 3.22 Å.", "This is the lowest state found from 14 collinear starts. The list's distances and energies, per Sc, are from rougher runs with fewer k-points, on the structure relaxed from parallel spins. With the two compared states relaxed and with the full k-points, this state lies 0.5 meV per Sc below parallel spins. The list leaves out further states, from +8.9 up."]}}